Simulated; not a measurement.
{"formula": "V6Mo3Cr", "space_group": "P2_1/m", "property": "Bader charges", "method": {"name": "r²SCAN, with Bader's analysis of the density", "program": "our DFT code", "known_error": "In our tests on over 100 crystals, our DFT code's and VASP's mean charges of an element differed by 0.01 e in the median, and by about 0.3 e at most, in perchlorates, where our DFT code's match a calculation with all the electrons."}, "notes": ["Sites are numbered by element in the order of the structure's list, and are given only where an element's atoms differ by 0.05 e or more.", "A Bader charge is not an oxidation state: in a salt it's usually smaller, and in an alloy it also counts how the atoms share the space.", "Our own script averages the atoms' charges, and gives any maximum of the density on a bond between two like atoms of a non-metal or metalloid to those atoms.", "Electrons between the atoms, as in an electride, count as an atom's unless the density has a maximum there.", "The remaining notes are on the crystal's structure and ground state.", "r²SCAN puts the magnetic metals Cr, Fe and Co too low in energy beside many of their compounds, so one that has been made can seem unstable, most of all where that element is among its competing phases.", "r²SCAN can give a metal moments that are too large, or that the real one lacks, and can choose the wrong order."], "values": {"mean_charges_e": {"V": 0.47, "Mo": -0.79, "Cr": -0.42}, "charges_of_unlike_sites_e": {"V1": 0.44, "V2": 0.28, "V3": 0.5, "V4": 0.59, "V5": 0.48, "V6": 0.5, "Mo1": -0.71, "Mo2": -0.77, "Mo3": -0.9}, "mean_basin_volumes_Å3": {"V": 11.6, "Mo": 18.2, "Cr": 14.4}}, "structure": {"cell": {"a": 7.418, "b": 4.225, "c": 9.188, "beta": 106.24}, "sites": [["V", "2e", 0.0497, 0.25, 0.3974], ["V", "2e", 0.1485, 0.25, 0.7059], ["V", "2e", 0.2442, 0.25, 1.0008], ["V", "2e", 0.4504, 0.25, 0.6008], ["V", "2e", 0.6514, 0.25, 0.1968], ["V", "2e", 0.8544, 0.25, 0.803], ["Mo", "2e", 0.3461, 0.25, 0.2999], ["Mo", "2e", 0.5492, 0.25, 0.8992], ["Mo", "2e", 0.757, 0.25, 0.4964], ["Cr", "2e", 0.9504, 0.25, 0.0975]], "relaxed_in": "r²SCAN", "starting_structure": "a calculated one from the Alexandria database"}, "ground_state": {"method": "r²SCAN", "program": "our DFT code", "energy_above_hull_meV_per_atom": 31, "magnetic_order": "ferrimagnetic"}, "run_times": {"this_property": ["Our DFT code, r²SCAN single point with Bader charges (20 atoms, 320 k-points, spin-polarised): 4.6 min on 16 vCPUs (AMD EPYC)."]}}